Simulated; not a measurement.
{"formula": "GeAs2Te4", "space_group": "R-3m", "property": "core-level shift in X-ray photoemission", "of": {"line": "Te 3d", "reference": "NiTe₂, in space group 164"}, "method": {"name": "r²SCAN without spin–orbit coupling, with a core electron taken out of one atom in a supercell of 112 atoms, and the valence electrons relaxed (ΔSCF). Our own script subtracts the reference crystal's result", "program": "VASP 6.6.1, with our DFT code and pydefect 0.10.1 for a charged supercell's images", "known_error": "In our tests on 31 lines of mostly covalent crystals with a gap and no oxygen or halogen, it missed the measured shifts by 0.3 eV on average, usually too high, and by about 0.9 in diamond, AlN and ZnS, while in ionic oxides most shifts were about 1 eV too high."}, "notes": ["The hole leaves the supercell charged. The screening part includes a correction of +0.03 eV for its periodic images, with the electrons' permittivity of 46.1 to 75.2 that our DFT code gives in r²SCAN.", "Counted from the valence band's top, as the known error's measurements of such crystals are too, a shift tells as much of that top as of the atom's charge. Counted from the Fermi level, as most spectra are, the line would lie higher by up to that top's real distance from the conduction band. The top is r²SCAN's, whose error differs between kinds of state, so a small shift between two crystals with unlike tops may be the functional's.", "If the valence band's top is mainly of the p states of Te, spin–orbit coupling would raise it, and the shift with it, by tenths of an eV.", "The sites of Te are numbered as the structure lists them, and a value without a site is the mean over its atoms.", "A positive shift is a higher binding energy than the reference's. The initial-state part is from the level's depth in the ground state, and the screening part is positive where the hole is screened less well than in the reference. Satellites, vibrations and surfaces are left out.", "The level's depth is from the crystal's own cell, and the screening part from two runs of the supercell with the same settings, with the hole and without. There the hole's atom is a species of its own, and the others may have softer PAW files.", "The reference was calculated at its measured structure.", "The remaining notes are on the crystal's structure and ground state.", "The ground state's two gaps alone don't show whether spin–orbit coupling has inverted the bands.", "With spin–orbit coupling a gap in r²SCAN+rVV10 is usually too narrow, unless the bands are inverted, so it needn't be nearer the real one than the gap without."], "caution": "The crystal's structure or ground state is in some doubt; see the notes after the results.", "structure": {"cell": {"a": 4.094, "c": 39.769}, "sites": [["Ge", "3a", 0, 0, 0], ["As", "6c", 0, 0, 0.4237], ["Te", "6c", 0, 0, 0.1295], ["Te", "6c", 0, 0, 0.2896]], "relaxed_in": "r²SCAN+rVV10", "starting_structure": "a calculated one from the Materials Project"}, "values": {"binding_energy_from_the_valence_band_top_eV": 572.62, "binding_energy_shift_eV": 0.0, "initial_state_part_eV": -0.2, "screening_part_eV": 0.2, "binding_energy_from_the_valence_band_top_by_site_eV": {"Te1": 572.72, "Te2": 572.51}, "binding_energy_shift_by_site_eV": {"Te1": 0.1, "Te2": -0.11}, "initial_state_part_by_site_eV": {"Te1": -0.02, "Te2": -0.39}, "screening_part_by_site_eV": {"Te1": 0.12, "Te2": 0.28}, "counted_from": "the valence band's top", "reference_counted_from": "the Fermi level"}, "ground_state": {"method": "r²SCAN+rVV10", "program": "our DFT code", "energy_above_hull_meV_per_atom": 22, "magnetic_order": "none"}, "notes_on_the_results": {"notes": ["The remaining notes are on the crystal's structure and ground state.", "In r²SCAN+rVV10, a gap as narrow as this crystal's is often half the real one, or less."]}, "run_times": {"this_property": ["Our DFT code, r²SCAN DFPT permittivity and Born charges with their ground state (7 atoms, 196 k-points, 1,323-point k-mesh for the density and further k-points of its own for the field's response): 3.5 min on 16 vCPUs (AMD EPYC).", "pydefect, image-charge correction: 1 s on 4 vCPUs (AMD EPYC).", "Its runs, timed or not, include those on its reference."]}}